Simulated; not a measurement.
{"fragment": "C2H5", "formula": "C2H5", "face": "Ni(111)", "about": "Part of a network of reactions for the thermal atomic layer deposition of Ni on itself. The slab was cut from the crystal at rev-vdW-DF2's lattice (a = 3.497 Å), and is 6.1 Å thick, with its lowest 50% of atoms held. It's a magnet in rev-vdW-DF2, with up to 0.7 μB on an atom, and the learned potentials that proposed its structures take no spin. In rev-vdW-DF2's tests of this slab with Cl, CO and an adatom, a finer k-mesh than the energies' moved an energy of adsorption by up to 0.01 eV (0.8%), a wider cell (where the site was the same) by 0.007 eV (0.4%), and more held layers by 0.01 eV (0.6%), where the percentages are of those energies' mean size. r²SCAN+rVV10 makes the clean slab a stronger magnet than rev-vdW-DF2 does (0.81 μB an atom against 0.65), and can stand apart on it: counted from CH₄ and H₂, it puts a C atom 0.48 eV higher, against at most 0.13 on the pure metals without spin.", "method": "Plane-wave PAW DFT. rev-vdW-DF2 made the structures and vibrations, from starts that learned potentials proposed, and r²SCAN+rVV10, optB88-vdW and RPBE are single points on those structures. optB88-vdW is close kin to rev-vdW-DF2, so their agreement shows little, and RPBE has no dispersion, so it binds large fragments too weakly. A star marks what is adsorbed. Each fragment is alone in its cell on a clean face, where a film that grows is crowded and rough. Energies are electronic, with no zero-point energy unless they say so. The slab is Ni64, with its lowest 32 atoms held, in a cell of 0.85 nm² by 22.5 Å, with a dipole correction. Its k-mesh is 2×2 shifted for structures and 3×3 shifted for energies, which are extrapolated from a Gaussian smearing of 0.2 eV. Each energy had a search for lower electronic states. rev-vdW-DF2's also tested for a magnet, and the other methods have spin only where it found one. Free molecules and solids were relaxed in rev-vdW-DF2 too, in cells and meshes of their own, and each method has one cutoff for them and the slab. Atoms count as bonded within 1.22 times the sum of their covalent radii plus 0.1 Å, and hollows of different stacking aren't told apart. Wavenumbers are with the slab held still, so by the reduced mass the stretch of a bond to one of its atoms is too low, by up to about half where that atom is much the lighter.", "search": "The learned potential PET-MAD relaxed 40 starts, which were made by docking it at random sites. It then tried 16 changes to the lowest. Another learned potential relaxed 96 more starts. DFT relaxed 5 of the proposed structures.", "known_errors": ["Against 9 binding energies of H, O and small molecules on Ru, Rh and Ir, derived from measurements, the mean absolute error was 0.33 eV (29% of the mean size) in rev-vdW-DF2, 0.49 (43%) in r²SCAN+rVV10, 0.33 (29%) in optB88-vdW and 0.29 (25%) in RPBE. In rev-vdW-DF2, all of them were too strong. RPBE's error is mostly that of NH₃ and two alkanes, which it binds too weakly or not at all. In rev-vdW-DF2, 7 differences between them of over 0.2 eV (0.61 on average) were 25% off, and 100% had the right sign. So rev-vdW-DF2 missed our pass mark (0.2 eV and 25%, with differences under 50% off and 85% right in sign). Trends between faces are barely tested. No measured case had a halogen, a precursor or a large ligand, or was on Mo or a compound.", "A random 75 early fragments were searched again, about three times as hard and from another seed. In rev-vdW-DF2 that found a state over 0.1 eV lower (3% of a mean formation energy) in 6 of them, by at most 0.8 eV. The larger ones among them had had about 50 to 65 starts on PET-MAD, where later ones have 112."], "formation_energy_eV": {"reaction": "2 CH4(g) → C2H5* + 1.5 H2(g)", "rev-vdW-DF2": 1.07, "r²SCAN+rVV10": 1.05, "optB88-vdW": 1.11, "RPBE": 1.97, "range": "0.92 eV, 71% of their mean size (0.06 eV without RPBE)", "signs": "agree"}, "in_rev-vdW-DF2": {"bonded": "C to 3 Ni", "bonds_to_the_slab_Å": {"C1–Ni(s)": [2.08, 2.15, 2.15]}, "own_bonds_Å": {"C1–H2": 1.14, "C1–H3": 1.14, "C1–C4": 1.54, "C4–H5": 1.1, "C4–H6": 1.1, "C4–H7": 1.1}, "bader_charge_e": -0.25, "bader_charges_e": {"C1": -0.32, "H2": -0.0, "H3": -0.0, "C4": 0.03, "H5": 0.01, "H6": 0.01, "H7": 0.01}, "work_function_eV": {"clean": 5.33, "with_it": 4.7}, "d_band_centre_of_the_bonded_atoms_when_clean_eV": -1.46, "moment_of_the_cell_μB": {"clean": 41.45, "with_it": 40.89}, "largest_move_of_a_slab_atom_Å": 0.07, "wavenumbers_cm-1": "83 128 163 180 269 305 570 931 943 954 1203 1244 1274 1346 1423 1424 2506 2523 2909 2979 3011", "poses_and_their_eV_above_it_on_the_structures_mesh": [["C to 3 Ni", 0.0], ["C to 3 Ni", 0.03], ["C to 3 Ni; C to 1 Ni", 0.03], ["C to 1 Ni", 0.14]], "structure_Å": "C1 0.00 0.00 1.63; H2 0.89 0.68 1.85; H3 -0.88 0.69 1.85; C4 -0.02 -1.07 2.74; H5 -0.92 -1.69 2.70; H6 0.01 -0.57 3.73; H7 0.86 -1.73 2.68; Ni(s) 0.00 -1.37 0.06; Ni(s) -1.26 0.74 0.05; Ni(s) 1.27 0.74 0.06"}, "run_times": ["a search for a fragment's poses with the learned potential PET-MAD (71 atoms): 224 s on 16 vCPUs (Intel Xeon).", "relaxations with a learned potential, and not DFT (71 atoms): 6 s on one shared H100.", "rev-vdW-DF2 relaxation of a slab, 6 runs (64 to 71 atoms): 78 to 749 s each on 16 vCPUs (AMD EPYC, Intel Xeon).", "rev-vdW-DF2 single point on a slab, with a search for lower electronic states, 3 runs (64 to 71 atoms): 145 to 168 s each on 16 vCPUs (AMD EPYC, Intel Xeon).", "r²SCAN+rVV10 single point on a slab, with a search for lower electronic states, 2 runs (64 to 71 atoms): 550 to 812 s each on 16 vCPUs (Intel Xeon).", "optB88-vdW single point on a slab, with a search for lower electronic states, 2 runs (64 to 71 atoms): 158 to 184 s each on 16 vCPUs (AMD EPYC).", "RPBE single point on a slab, with a search for lower electronic states, 2 runs (64 to 71 atoms): 114 to 316 s each on 16 vCPUs (AMD EPYC, Intel Xeon).", "rev-vdW-DF2 force constants of an adsorbate by finite differences in the DFT code, 2 runs (71 atoms): 452 to 1,090 s each on 16 vCPUs (AMD EPYC, Intel Xeon)."]}